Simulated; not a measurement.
{"subject": "Diffusion of one Ru adatom on monolayer h-BN", "series": ["Adatoms on monolayer h-BN, in which the adatom changes", "Ru adatoms on free-standing monolayers, in which the monolayer changes"], "substrate": "The cell has B₂₅N₂₅ and one adatom, in 12.50 × 12.50 Å at 60°, and is 15.5 Å high. The sheet is free-standing, with no atom held, and its unstrained r²SCAN+rVV10 lattice constant is 2.499 Å. The clean slab was relaxed in each semilocal method, also from one random shake, which found nothing lower by over 0.02 eV.", "method": {"r²SCAN+rVV10": "Plane-wave PAW in the DFT code, with a cutoff of 510 eV (the middle of a smooth one), 2 × 2 k-points centred on Γ, Gaussian smearing of 0.01 eV extrapolated to zero, and a dipole correction. Spin is collinear, with a free moment. Each site and saddle is converged to 0.03 eV/Å on DFT's own forces, and each saddle's DFT curvature along its path is negative or nearly zero, unless a doubt says otherwise. Forces had an SCF tolerance of 1e-6 eV an atom, which is looser than the default. Each energy had the default, and the program's search for lower electronic states.", "rev-vdW-DF2": "Converged in the same way at its own lattice constant (+0.4%), with a cutoff of 510 eV. Its points began at r²SCAN+rVV10's, and it had no search of its own for other sites or paths.", "PBEsol": "Converged in the same way at its own lattice constant (+0.2%), with a cutoff of 510 eV. Its points began at r²SCAN+rVV10's, and it had no search of its own for other sites or paths.", "HSE06+D3(BJ)": "Single points on r²SCAN+rVV10's structures, at 510 eV, with the search for lower electronic states. D3 has its published weights, under which its coefficients can jump along a path, so the barriers are HSE06's without it. Only each route's highest saddle was repeated.", "search": "The learned potential PET-MAD-S v1.6.0 and then PET-OMat-S v1.0.0, corrected to this case's 59 r²SCAN+rVV10 points, proposed the structures. From 6 unlike places it found 2 sites and traced 4 paths between sites. Exchange with the surface's atoms isn't covered. Every energy here is DFT's, but which sites a saddle joins, and the stability of each point in other directions, rest on that corrected potential.", "left_out": "The energies have no zero-point or thermal part, and no spin–orbit coupling. The cell is neutral, and the surface has no defects but those named."}, "known_errors": ["Against 87 measured barriers on flat faces, mostly of metals, r²SCAN+rVV10's median error is 26% (0.08 eV), more often too high than too low, which misses our mark of 20%. Between cases that share an adatom or a substrate and differ by over 0.1 eV, it has the right order in 169 of 186 pairs, with a mean error of 47% of the mean difference. The measurements have errors too, and those of different laboratories sometimes differ severalfold. Only 9 of them aren't on metals (Ge(001), Si(001), TiO2(110), graphene), and there the median error is 31% (0.09 eV), or 26% in PBEsol.", "Against 26 measured adsorption energies of metal atoms, nearly all on metals, r²SCAN+rVV10's median error is 26% (0.53 eV; always guessing the measured median gives 15%), and it binds too strongly in 21. That misses our mark of 10%.", "A harder search from other starts, begun on another potential, was made for 10 random cases of this sort. It changed 1 of 8 barriers by over 0.03 eV (+0.03 eV), and 1 more had a value in only one of the searches. Rearranged structures are only met by chance, and it met one over 0.1 eV below the usual search's lowest in none of those cases. In one its lowest site was 0.4 eV (15%) higher.", "In 5 random cases on sheets, a wider cell changed barriers by a mean of 0.01 eV (2% of their mean size) and at most 0.02 eV, and adsorption energies by a mean of 0.03 eV (1% of their mean size) and at most 0.08 eV. In 1 case the larger cell gave no barrier."], "meanings": "An adsorption energy is from the clean slab and the free atom, and is negative where the atom binds. A barrier for hopping is the highest saddle on the lowest route that was found from the adatom's lowest site to a copy of it, less that site's energy. A structure counts as rearranged, and not as a site, if an atom of the slab has left its place, or if the adatom lies over 2 Å below where it would touch the slab from above (by covalent radii).", "energies_eV": {"barrier for hopping, in the easiest direction": {"r²SCAN+rVV10": 0.342, "rev-vdW-DF2": 0.347, "PBEsol": 0.496, "HSE06": 0.302}, "adsorption energy": {"r²SCAN+rVV10": -0.889, "rev-vdW-DF2": -1.187, "PBEsol": -1.618, "HSE06+D3(BJ)": -0.769}}, "agreement_between_methods": ["The barrier for hopping spans 0.194 eV among these 4 methods, or 52% of their mean size.", "The adsorption energy spans 0.849 eV among these 4 methods, or 76% of their mean size.", "They agree on the sign of each energy that more than one of them gives."], "rates_per_second": {"about": "At 25, 100, 250 and 400 °C, for crossing one copy of that saddle from the site that its barrier counts from, by transition-state theory with no tunnelling or recrossing. Every method takes r²SCAN+rVV10's prefactors, which treat the adatom alone, on a held slab, as a quantum harmonic oscillator. The prefactors haven't been checked against measurements, and an error of 0.1 eV in a barrier changes a rate 49-fold at 25 °C and 5.6-fold at 400 °C.", "hopping, in the easiest direction": {"prefactor": "3.2e12, 3.2e12, 3.2e12, 3.2e12 (from vibrations of 2.2, 2.2 and 5.3 THz at the site, and 1.5 and 5.5 THz across the saddle)", "r²SCAN+rVV10": "5.2e6, 7.6e7, 1.6e9, 8.7e9", "rev-vdW-DF2": "4.3e6, 6.5e7, 1.4e9, 8.0e9", "PBEsol": "1.3e4, 6.3e5, 5.3e7, 6.1e8", "HSE06": "2.5e7, 2.6e8, 3.9e9, 1.7e10", "fastest_over_slowest": "1.9e3, 4.2e2, 74, 28"}}, "routes_in_r²SCAN+rVV10": {"barrier for hopping, in the easiest direction": "Routes of this height span the whole plane. On the corrected potential one of them has 1 move, of 2.5 Å, and advances by (1.2, 2.2) Å."}, "sites_and_saddles_in_r²SCAN+rVV10": {"lowest site": {"place": "a hexagon's centre", "nearest_neighbours_A": "3 B at 2.29, 3 N at 2.36", "height_over_the_clean_slab's_outermost_atom_A": 1.78, "most_displaced_atom_of_the_slab": "N, by 0.08 Å", "adatom's_Bader_charge_e": 0.23, "adatom's_Hirshfeld_moment_muB": 1.86, "cell's_moment_muB": 2.0, "highest_filled_and_lowest_empty_level_at_the_sampled_k_points_from_the_vacuum_eV": {"r²SCAN+rVV10": [-4.02, -2.66], "HSE06+D3(BJ)": [-4.63, -2.31]}, "atoms_around_the_adatom_A": "Ru 0.00 0.00 0.00; B 0.00 -1.45 -1.77; B 1.26 0.73 -1.77; B -1.27 0.73 -1.77; N 1.26 -0.72 -1.86; N -1.26 -0.72 -1.86; N 0.00 1.46 -1.85; N 0.00 -2.90 -1.78; B 2.51 -1.44 -1.79; N 2.51 1.46 -1.78; N -2.52 1.46 -1.77; B -2.51 -1.44 -1.79; B 0.00 2.91 -1.79"}, "saddle of the hop": {"energy_over_the_lowest_site_eV": 0.342, "place": "0.3 Å from a bond's middle", "nearest_neighbours_A": "1 N at 2.17, 1 B at 2.19", "height_over_the_clean_slab's_outermost_atom_A": 2.02, "most_displaced_atom_of_the_slab": "N, by 0.10 Å", "adatom's_Bader_charge_e": 0.18, "adatom's_Hirshfeld_moment_muB": 1.86, "cell's_moment_muB": 2.0, "highest_filled_and_lowest_empty_level_at_the_sampled_k_points_from_the_vacuum_eV": {"r²SCAN+rVV10": [-3.66, -2.6], "HSE06+D3(BJ)": [-4.3, -2.25]}, "adatom's_rough_share_of_the_motion_along_the_path": 0.88, "atoms_around_the_adatom_A": "Ru 0.00 0.00 0.00; N 0.38 0.21 -2.12; B -0.89 -0.52 -1.94; B 0.37 1.66 -2.02; B 1.63 -0.52 -2.02; N -2.14 0.22 -2.00; N -0.88 -1.97 -2.00; N -0.88 2.38 -2.04; N 1.62 -1.96 -2.04; B -2.14 1.66 -2.03; B 0.37 -2.69 -2.03; N 1.63 2.38 -2.02; N 2.88 0.21 -2.02; B 2.87 1.65 -2.03; B -3.38 -0.51 -1.99; B -2.13 -2.68 -1.99"}}, "clean_surface": {"band_edges_on_a_Γ_centred_3x3_mesh_from_the_vacuum_eV": {"r²SCAN+rVV10": [-6.04, -0.84], "HSE06+D3(BJ)": [-6.57, -0.9]}, "the_same_at_the_k_points_of_the_adatom's_runs,_which_can_miss_the_edges": {"r²SCAN+rVV10": [-6.23, -0.84], "HSE06+D3(BJ)": [-6.77, -0.9]}}, "free_atom": {"moment_muB": {"r²SCAN+rVV10": 4.0, "rev-vdW-DF2": 4.0, "PBEsol": 4.0, "HSE06+D3(BJ)": 4.0}}, "run_times": ["r²SCAN+rVV10 scan of a sheet's lattice constant in the DFT code (2 atoms): 7 s on 8 vCPUs (AMD EPYC).", "r²SCAN+rVV10 relaxation of a clean slab (50 atoms): 38 s on 16 vCPUs (AMD EPYC).", "search for sites and paths on the learned potential PET-MAD-S v1.6.0 (51 atoms): 116 s on 8 vCPUs (AMD EPYC).", "r²SCAN+rVV10 single points that steer the search in the DFT code, 7 runs (51 atoms): 63 to 380 s each on 16 vCPUs (AMD EPYC, Intel Xeon, Intel Xeon 6975P-C).", "search for sites and paths on the learned potential PET-OMat-S v1.0.0, corrected to the DFT points so far, 6 runs (51 atoms): 112 to 290 s each on 8 vCPUs (AMD EPYC, Intel Xeon).", "r²SCAN+rVV10 points that settle a minimum, and its search for lower states, in the DFT code (51 atoms): 161 s on 16 vCPUs (Intel Xeon 6975P-C).", "r²SCAN+rVV10 points that settle a saddle, and its search for lower states, in the DFT code, 6 runs (51 atoms): 268 to 5,882 s each on 16 vCPUs (AMD EPYC, Intel Xeon, Intel Xeon 6975P-C).", "r²SCAN+rVV10 single point of a clean slab, with the search for lower states, in the DFT code (50 atoms): 35 s on 16 vCPUs (AMD EPYC).", "r²SCAN+rVV10 states of a free atom in the DFT code (1 atoms): 43 s on 8 vCPUs (AMD EPYC).", "r²SCAN+rVV10 single point of a clean slab, for its band edges, in the DFT code (50 atoms): 6 s on one H200.", "r²SCAN+rVV10 single points for the adatom's vibrations in the DFT code, 2 runs (51 atoms): 126 to 253 s each on 16 vCPUs (AMD EPYC).", "rev-vdW-DF2 scan of a sheet's lattice constant in the DFT code (2 atoms): 8 s on 8 vCPUs (AMD EPYC).", "rev-vdW-DF2 relaxation of a clean slab, 2 runs (50 atoms): 7 to 60 s each on 16 vCPUs (AMD EPYC).", "rev-vdW-DF2 single point of a clean slab, with the search for lower states, in the DFT code (50 atoms): 23 s on 16 vCPUs (AMD EPYC).", "rev-vdW-DF2 states of a free atom in the DFT code (1 atoms): 30 s on 8 vCPUs (AMD EPYC).", "rev-vdW-DF2 points that settle a minimum, and its search for lower states, in the DFT code (51 atoms): 111 s on 16 vCPUs (Intel Xeon).", "rev-vdW-DF2 points that settle a saddle, and its search for lower states, in the DFT code (51 atoms): 267 s on 16 vCPUs (Intel Xeon 6975P-C).", "PBEsol scan of a sheet's lattice constant in the DFT code (2 atoms): 7 s on 8 vCPUs (AMD EPYC).", "PBEsol relaxation of a clean slab, 2 runs (50 atoms): 7 to 28 s each on 16 vCPUs (AMD EPYC).", "PBEsol single point of a clean slab, with the search for lower states, in the DFT code (50 atoms): 20 s on 16 vCPUs (AMD EPYC).", "PBEsol states of a free atom in the DFT code (1 atoms): 14 s on 8 vCPUs (AMD EPYC).", "PBEsol points that settle a minimum, and its search for lower states, in the DFT code (51 atoms): 233 s on 16 vCPUs (Intel Xeon).", "PBEsol points that settle a saddle, and its search for lower states, in the DFT code (51 atoms): 231 s on 16 vCPUs (Intel Xeon 6975P-C).", "HSE06+D3(BJ) single point of a clean slab, with the search for lower states, in the DFT code (50 atoms): 27 s on one H200.", "HSE06+D3(BJ) states of a free atom in the DFT code (1 atoms): 48 s on 8 vCPUs (AMD EPYC).", "HSE06+D3(BJ) single point of a clean slab, for its band edges, in the DFT code (50 atoms): 14 s on one H200.", "HSE06+D3(BJ) single points, with the search for lower states, in the DFT code (51 atoms): 35 s on one H100."]}